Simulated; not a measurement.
{"formula": "Na2AlF6", "space_group": "P2_1/c", "property": "magnetic ground state among collinear orders", "method": {"name": "r²SCAN", "program": "dft", "known_error": "On oxides and halides that come out as metals without a U in our tests, it told rightly whether a magnet has a net moment or is an antiferromagnet in 25 of 44, and gave moments to 32 of 38 that have no magnetic order. Its competing phases and elements may have used any of our builds. Put on one zero, their energies agreed within 0.13 meV per atom in nine of ten, but about one magnetic run in fifty ended in another state."}, "notes": ["The moments are spins alone, and a site's is that within a sphere whose radius is about 0.4 of its atom's shortest bond.", "A label such as F1 counts that element's sites, in the structure's order.", "r²SCAN can give a metal moments that are too large, or that the real one lacks, and can choose the wrong order."], "caution": "Some of these results are doubtful; see the notes after them.", "structure": {"cell": {"a": 5.476, "b": 5.731, "c": 8.782, "beta": 120.14}, "sites": [["Na", "4e", 0.3182, 0.0853, 0.7702], ["Al", "2a", 0, 0, 0], ["F", "4e", 0.0451, 0.0822, 0.2083], ["F", "4e", 0.2201, 0.7534, 0.5956], ["F", "4e", 0.3123, 0.1625, 0.0498]], "relaxed_in": "r²SCAN", "starting_structure": "a calculated one from the Alexandria database"}, "values": {"magnetic_order": "ferromagnetic", "kind_of_order_is_decided_in_this_method": false, "net_moment_μB_per_formula_unit": 1.0, "magnetisation_T": 0.098, "site_moments_μB": {"F1": 0.2, "F2": 0.21, "F3": 0.06}, "spin_polarisation_at_fermi_level_percent": -100, "whole_band_gap_of_the_insulating_spin_eV": 8.53, "list_of_orders": [{"order": "parallel spins", "energy_meV_per_magnetic_atom": 0}, {"order": "spins opposed in none of the F1–F2 pairs at 2.56 Å, none at 2.91 Å and all at 3.62 Å", "energy_meV_per_magnetic_atom": 2.2}, {"order": "spins opposed in none of the F1–F2 pairs at 2.56 Å, all at 2.91 Å and none at 3.62 Å", "energy_meV_per_magnetic_atom": 2.8}, {"order": "spins opposed in none of the F1–F2 pairs at 2.56 Å, all at 2.91 Å and all at 3.62 Å", "energy_meV_per_magnetic_atom": 4.0}]}, "ground_state": {"method": "r²SCAN", "program": "dft", "energy_above_hull_meV_per_atom": 111}, "notes_on_the_results": {"notes": ["By their coarse meshes of k-points, the list's energies can be several meV off.", "The polarisation is averaged over about 0.1 eV, and is negative since it favours the minority spin.", "The magnetic order is undecided, since the lowest states are too close to rank with confidence. One of them has opposed spins and no net moment, and the values are for another.", "This is the lowest state found from 53 collinear starts. The list's distances and energies, per magnetic atom, are from rougher runs with fewer k-points, on the structure relaxed from parallel spins. With the two compared states relaxed and with the full k-points, the best other state lies 1.6 meV per magnetic atom higher. The list leaves out further states, from +37 up. The atoms that count as magnetic here are 2/3 of the F.", "It is a half-metal, with its gap in the majority spin. The crystal's carriers and moments are those of holes in its anions' p bands. A functional without exact exchange spreads such holes too far, and so can a hybrid on the same symmetric structure. A real crystal would probably trap them, on single anions or in bonds between two, and not be a magnetic metal."]}}